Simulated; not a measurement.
{"material": "Pt(111) on BaWO₄(001) (scheelite structure)", "family": "metal films on oxides and halides", "design": {"metal": "Pt(111)", "substrate": "BaWO4(001)"}, "interface": "Pt(111) on BaWO₄(001) (scheelite structure)", "metal_structure": "fcc", "model": "A clean film on a clean face, at 0 K. It is strained to a common cell with at least six of its atoms to a layer, and never to a smaller one or a multiple of that, even where the two lattices match, so it usually meets the face at many different sites. The work of adhesion is the work to part them, or twice the metal's surface energy if that is less. The contact angle follows from it by the Young–Dupré equation.", "method": "r²SCAN+rVV10 with PAW at 450 eV, in the DFT code. The learned potential PET-MAD searched for the face's reconstruction and the film's placing, and DFT relaxed the lowest that it found, with the ceramic's lower half held and the film's outer layers rigid. There is no dipole correction. Each material's crystal and surface energy, and an insulator's band edges, were calculated once beforehand, and aren't among this design's timed runs.", "check_against_measurements": {"summary": "The work of adhesion was compared with published wetting, mostly read at second hand (Harding 1970, Ogino 1973, Li 1992, Gladkikh 2015, and others). Nearly all is of liquid drops, whose works were divided by 0.78, the median ratio of the liquids' measured tensions to the calculated surface energies. On 46 pairs, changes were 0.73 J/m² off, against 0.84 for predicting none, but changes of substrate alone were no better than predicting none, and Fe, Co and Ni on silica came out about 1 J/m² too low. So the least change is supported only for a change of metal. A single contact angle, fitted to all pairs, does better, at 0.60. Pairs that reacted in the laboratory were left out, though some are allowed here, such as Ti on MgO. The angle was not scored, and the height and the barrier are unchecked. Three pairs that were found later, on Y₂O₃ and BaTiO₃, were missed by 0.4 to 0.6 J/m², and leave those figures nearly as they are. Only 16 of the listed crystals were compared, so the rest are unchecked, as are films of Sb, Bi and compounds.", "properties": {"work of adhesion": {"bar": "missed, with an error in a change of 0.73 J/m² where at most 0.45 was allowed, and 73% of signs right where 80% were needed", "least_change_taken_as_resolved": "0.8 J/m²"}}, "failed": {"a work of adhesion's change between two substrates": "an error in a change of 0.68 J/m², against a bar of 0.45 and 0.60 for predicting no change"}}, "warnings": ["There is no Hubbard U, and no spin unless the metal is a magnet, so electrons that pass to the oxide's cations are poorly described."], "work_of_adhesion_J_per_m2": 0.73, "work_to_part_J_per_m2": 0.73, "work_to_part_before_sides_relax_J_per_m2": 0.83, "work_to_part_by_PET_MAD_J_per_m2": 0.37, "given_back_as_sides_relax_J_per_m2": {"film": 0.02, "ceramic": 0.08}, "contact_angle_degrees": 131, "metal_surface_energy_J_per_m2": 2.1, "ceramic_surface_energy_mean_of_both_faces_J_per_m2": 0.58, "first_layer_above_highest_ceramic_atom_angstrom": 2.26, "first_layer_to_nearest_ceramic_atom": {"Pt–O": {"least_angstrom": 2.22, "mean_angstrom": 2.95, "film_atoms": 14, "film_atoms_near_the_least": 6, "near_means_within_angstrom": 0.35}, "Pt–Ba": {"least_angstrom": 3.13, "mean_angstrom": 3.82, "film_atoms": 14, "film_atoms_near_the_least": 3, "near_means_within_angstrom": 0.35}, "Pt–W": {"least_angstrom": 3.53, "mean_angstrom": 4.0, "film_atoms": 14, "film_atoms_near_the_least": 8, "near_means_within_angstrom": 0.35}}, "in_the_top_angstrom_of_a_cell_of_the_bare_face": "2 O and 1 Ba", "area_angstrom2": 94.6, "film_principal_strains": [0.049, -0.035], "angle_as_laid_between_film_shortest_in_plane_bond_and_face_shortest_repeat_degrees": 0.0, "k_mesh": [5, 2, 1], "electron_barrier_with_HSE06_edges_eV": 2.76, "ceramic_HSE06_gap_on_its_mesh_eV": 6.33, "barrier_range_over_the_middle_atoms_eV": 0.28, "barrier_definition": "The bulk's HSE06 conduction edge, lined up on the electrostatic potential at the slab's middle atoms, less the slab's r²SCAN+rVV10 Fermi level. The range is the span of those atoms' line-ups. That span is between single sites of a thin, relaxed slab, and isn't the mean's error. In 173 test designs the innermost atoms alone moved the mean by at most about 0.25 eV.", "bulk_HSE06_and_r2SCAN_edges_seconds_on_16_CPUs": 168, "crystals": ["BaWO₄ is indexed in I41/a, with a = 5.615 Å, c = 12.570 Å, as DFT relaxed it. It started from the Materials Project's entry mp-19048, which PET-MAD relaxed first."], "structure_relaxed_by_PET_MAD": {"cell_angstrom": [[5.615, 0.0, 0.0], [0.0, 16.844, 0.0], [0.0, 0.0, 31.436]], "elements": ["O", "O", "O", "O", "O", "O", "Ba", "Ba", "Ba", "W", "W", "W", "O", "O", "O", "O", "O", "O", "O", "O", "O", "O", "O", "O", "Ba", "Ba", "Ba", "W", "W", "W", "O", "O", "O", "O", "O", "O", "O", "O", "O", "O", "O", "O", "Ba", "Ba", "Ba", "W", "W", "W", "O", "O", "O", "O", "O", "O", "O", "O", "O", "O", "O", "O", "Ba", "Ba", "Ba", "W", "W", "W", "O", "O", "O", "O", "O", "O", "Pt", "Pt", "Pt", "Pt", "Pt", "Pt", "Pt", "Pt", "Pt", "Pt", "Pt", "Pt", "Pt", "Pt", "Pt", "Pt", "Pt", "Pt", "Pt", "Pt", "Pt", "Pt", "Pt", "Pt", "Pt", "Pt", "Pt", "Pt", "Pt", "Pt", "Pt", "Pt", "Pt", "Pt", "Pt", "Pt", "Pt", "Pt", "Pt", "Pt", "Pt", "Pt", "Pt", "Pt", "Pt", "Pt", "Pt", "Pt", "Pt", "Pt", "Pt", "Pt", "Pt", "Pt", "Pt", "Pt"], "positions_angstrom": [[4.816, 1.609, 5.5], [4.816, 7.224, 5.5], [4.816, 12.839, 5.5], [0.796, 4.017, 5.501], [0.796, 9.631, 5.501], [0.796, 15.246, 5.501], [2.811, -0.0, 6.404], [2.811, 5.615, 6.404], [2.811, 11.229, 6.404], [0.002, 2.81, 6.517], [0.002, 8.425, 6.517], [0.002, 14.04, 6.517], [4.321, 3.636, 7.463], [4.321, 9.251, 7.463], [4.321, 14.866, 7.463], [1.304, 1.982, 7.453], [1.304, 7.596, 7.453], [1.304, 13.211, 7.453], [4.326, 0.741, 8.534], [4.326, 6.356, 8.534], [4.326, 11.971, 8.534], [1.295, 4.875, 8.536], [1.295, 10.49, 8.536], [1.295, 16.105, 8.536], [2.808, 2.806, 9.549], [2.808, 8.421, 9.549], [2.808, 14.036, 9.549], [0.001, 16.844, 9.524], [0.001, 5.614, 9.524], [0.001, 11.229, 9.524], [0.719, 1.291, 10.527], [0.719, 6.906, 10.527], [0.719, 12.521, 10.527], [4.896, 4.324, 10.527], [4.896, 9.938, 10.527], [4.896, 15.553, 10.527], [2.074, 4.377, 11.732], [2.082, 9.986, 11.761], [2.141, 15.511, 11.833], [3.503, 1.282, 11.79], [3.516, 6.904, 11.761], [3.542, 12.508, 11.806], [0.004, 2.798, 12.654], [-0.013, 8.417, 12.659], [0.012, 14.059, 12.727], [2.83, 16.833, 12.809], [2.802, 5.626, 12.769], [2.798, 11.236, 12.801], [1.528, 0.712, 13.789], [1.565, 6.434, 13.785], [1.507, 12.008, 13.779], [4.124, 4.892, 13.729], [4.067, 10.444, 13.792], [4.137, 16.157, 13.828], [1.591, 3.673, 14.592], [1.524, 9.248, 14.72], [1.559, 14.804, 15.062], [4.263, 2.228, 14.965], [4.144, 7.668, 14.89], [4.072, 13.19, 14.816], [0.033, 0.095, 16.013], [0.036, 5.596, 15.903], [0.004, 11.177, 15.91], [2.834, 3.025, 15.701], [2.782, 8.471, 15.724], [2.867, 13.928, 15.905], [3.329, 4.419, 16.706], [3.441, 9.744, 16.793], [3.804, 15.036, 16.951], [2.006, 1.822, 16.702], [1.941, 7.323, 16.8], [2.146, 12.613, 16.89], [0.22, 5.08, 19.114], [3.03, 5.057, 19.056], [1.703, 7.437, 19.026], [0.427, 9.811, 19.058], [4.549, 7.447, 19.077], [3.238, 9.822, 19.006], [1.969, 12.217, 19.033], [1.43, 14.859, 19.223], [4.786, 12.183, 19.122], [4.253, 14.864, 19.152], [2.914, 17.231, 19.21], [1.538, 2.716, 19.144], [5.73, 17.23, 19.21], [4.385, 2.719, 19.137], [0.349, 3.61, 21.435], [3.149, 3.623, 21.444], [1.923, 6.0, 21.369], [0.674, 8.366, 21.384], [4.708, 6.017, 21.438], [3.466, 8.414, 21.405], [2.228, 10.781, 21.321], [1.035, 13.152, 21.378], [5.034, 10.769, 21.435], [3.841, 13.194, 21.405], [2.77, 15.632, 21.469], [1.576, 18.049, 21.482], [5.555, 15.588, 21.435], [4.383, 18.061, 21.466], [0.226, 2.026, 23.67], [3.034, 2.026, 23.67], [1.83, 4.432, 23.67], [0.627, 6.839, 23.67], [4.638, 4.432, 23.67], [3.435, 6.839, 23.67], [2.231, 9.245, 23.67], [1.028, 11.651, 23.67], [5.039, 9.245, 23.67], [3.836, 11.651, 23.67], [2.632, 14.058, 23.67], [1.429, 16.464, 23.67], [5.44, 14.058, 23.67], [4.237, 16.464, 23.67], [0.494, 5.235, 25.936], [3.301, 5.235, 25.936], [2.098, 7.641, 25.936], [0.894, 10.047, 25.936], [4.905, 7.641, 25.936], [3.702, 10.047, 25.936], [2.499, 12.454, 25.936], [1.296, 14.86, 25.936], [5.306, 12.454, 25.936], [4.103, 14.86, 25.936], [2.9, 17.266, 25.936], [1.697, 2.828, 25.936], [5.707, 17.266, 25.936], [4.504, 2.828, 25.936]]}, "structure_relaxed_by_DFT": {"cell_angstrom": [[5.615, 0.0, 0.0], [0.0, 16.844, 0.0], [0.0, 0.0, 31.436]], "elements": ["O", "O", "O", "O", "O", "O", "Ba", "Ba", "Ba", "W", "W", "W", "O", "O", "O", "O", "O", "O", "O", "O", "O", "O", "O", "O", "Ba", "Ba", "Ba", "W", "W", "W", "O", "O", "O", "O", "O", "O", "O", "O", "O", "O", "O", "O", "Ba", "Ba", "Ba", "W", "W", "W", "O", "O", "O", "O", "O", "O", "O", "O", "O", "O", "O", "O", "Ba", "Ba", "Ba", "W", "W", "W", "O", "O", "O", "O", "O", "O", "Pt", "Pt", "Pt", "Pt", "Pt", "Pt", "Pt", "Pt", "Pt", "Pt", "Pt", "Pt", "Pt", "Pt", "Pt", "Pt", "Pt", "Pt", "Pt", "Pt", "Pt", "Pt", "Pt", "Pt", "Pt", "Pt", "Pt", "Pt", "Pt", "Pt", "Pt", "Pt", "Pt", "Pt", "Pt", "Pt", "Pt", "Pt", "Pt", "Pt", "Pt", "Pt", "Pt", "Pt", "Pt", "Pt", "Pt", "Pt", "Pt", "Pt", "Pt", "Pt", "Pt", "Pt", "Pt", "Pt"], "positions_angstrom": [[4.816, 1.609, 5.5], [4.816, 7.224, 5.5], [4.816, 12.839, 5.5], [0.796, 4.017, 5.501], [0.796, 9.631, 5.501], [0.796, 15.246, 5.501], [2.811, -0.0, 6.404], [2.811, 5.615, 6.404], [2.811, 11.229, 6.404], [0.002, 2.81, 6.517], [0.002, 8.425, 6.517], [0.002, 14.04, 6.517], [4.321, 3.636, 7.463], [4.321, 9.251, 7.463], [4.321, 14.866, 7.463], [1.304, 1.982, 7.453], [1.304, 7.596, 7.453], [1.304, 13.211, 7.453], [4.326, 0.741, 8.534], [4.326, 6.356, 8.534], [4.326, 11.971, 8.534], [1.295, 4.875, 8.536], [1.295, 10.49, 8.536], [1.295, 16.105, 8.536], [2.808, 2.806, 9.549], [2.808, 8.421, 9.549], [2.808, 14.036, 9.549], [0.001, 16.844, 9.524], [0.001, 5.614, 9.524], [0.001, 11.229, 9.524], [0.719, 1.291, 10.527], [0.719, 6.906, 10.527], [0.719, 12.521, 10.527], [4.896, 4.324, 10.527], [4.896, 9.938, 10.527], [4.896, 15.553, 10.527], [2.07, 4.397, 11.676], [2.098, 9.987, 11.72], [2.128, 15.557, 11.759], [3.521, 1.307, 11.731], [3.534, 6.887, 11.71], [3.562, 12.486, 11.708], [-0.007, 2.822, 12.645], [0.008, 8.436, 12.643], [0.036, 14.063, 12.662], [2.829, 16.864, 12.749], [2.809, 5.628, 12.734], [2.824, 11.244, 12.748], [1.547, 0.752, 13.751], [1.582, 6.477, 13.73], [1.523, 12.022, 13.707], [4.153, 4.905, 13.682], [4.088, 10.45, 13.744], [4.131, 16.174, 13.758], [1.661, 3.786, 14.426], [1.553, 9.301, 14.69], [1.506, 14.747, 14.953], [4.202, 2.237, 14.988], [4.156, 7.678, 14.791], [4.056, 13.185, 14.564], [0.043, 0.085, 15.921], [0.056, 5.682, 15.844], [0.029, 11.255, 15.86], [2.798, 3.146, 15.642], [2.835, 8.515, 15.66], [2.885, 13.889, 15.707], [3.29, 4.582, 16.585], [3.569, 9.76, 16.708], [3.855, 15.009, 16.698], [1.775, 2.102, 16.649], [2.009, 7.339, 16.713], [2.326, 12.499, 16.688], [0.358, 4.961, 18.987], [3.186, 4.964, 18.919], [1.926, 7.372, 18.926], [0.769, 9.806, 18.989], [4.777, 7.372, 18.977], [3.594, 9.801, 18.925], [2.384, 12.236, 18.91], [1.216, 14.657, 18.989], [5.235, 12.244, 19.007], [4.037, 14.669, 18.947], [2.837, 17.054, 19.022], [1.569, 2.56, 18.95], [5.642, 17.042, 19.051], [4.409, 2.564, 18.966], [0.201, 3.388, 21.228], [2.995, 3.397, 21.216], [1.805, 5.807, 21.206], [0.584, 8.195, 21.223], [4.58, 5.787, 21.23], [3.376, 8.214, 21.203], [2.209, 10.639, 21.193], [1.01, 13.028, 21.237], [4.986, 10.604, 21.228], [3.794, 13.029, 21.196], [2.596, 15.429, 21.238], [1.414, 17.844, 21.268], [5.386, 15.407, 21.25], [4.214, 17.84, 21.257], [-0.003, 1.79, 23.441], [2.804, 1.79, 23.441], [1.601, 4.197, 23.441], [0.398, 6.603, 23.441], [4.409, 4.197, 23.441], [3.206, 6.603, 23.441], [2.002, 9.009, 23.441], [0.799, 11.416, 23.441], [4.81, 9.009, 23.441], [3.607, 11.416, 23.441], [2.404, 13.822, 23.441], [1.2, 16.228, 23.441], [5.211, 13.822, 23.441], [4.008, 16.228, 23.441], [0.264, 4.999, 25.708], [3.072, 4.999, 25.708], [1.869, 7.405, 25.708], [0.666, 9.812, 25.708], [4.676, 7.405, 25.708], [3.473, 9.812, 25.708], [2.27, 12.218, 25.708], [1.067, 14.624, 25.708], [5.077, 12.218, 25.708], [3.874, 14.624, 25.708], [2.671, 17.03, 25.708], [1.468, 2.592, 25.708], [5.478, 17.03, 25.708], [4.275, 2.592, 25.708]]}, "run_times": ["search of a film's placings with PET-MAD (128 atoms): 132 s on 16 vCPUs (AMD EPYC).", "r²SCAN+rVV10 relaxation of a slab, 5 runs (56 to 128 atoms): 87 to 4,217 s each on 16 vCPUs (AMD EPYC, Intel Xeon).", "r²SCAN+rVV10 levels of a slab (128 atoms): 209 s on 16 vCPUs (AMD EPYC)."]}